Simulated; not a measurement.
{"formula": "LaTiNbIr2", "space_group": "I-4m2", "property": "optical response and colour of a metal", "method": {"name": "r²SCAN", "program": "dft", "known_error": "In our tests on 21 metals, its reflectance near 633 nm missed the measured one by 4 percentage points in the median, but by 19 to 28 in copper, TiN and AuAl₂, and in an earlier test by 38 in VN."}, "notes": ["The spectrum is that of independent particles, without local fields or spin–orbit coupling. The free electrons' damping isn't calculated, but taken as 0.1 eV. The transitions between bands are smeared by 0.1 eV, and their lifetimes, which would smooth peaks and dips, are left out.", "A reflectance is a flat surface's at normal incidence, and the colour is that of its mirror reflection in daylight. They and ε are means over polarisations. The film is free-standing and has that mean ε, and the sunlight is AM1.5G. The sphere is far smaller than the wavelength, and a value for a range is a mean over photon energy. The dip is the lowest clear local minimum from 390 to 750 nm, and its place is only rough.", "r²SCAN misplaces the f levels of La, so the transitions from or to them are unreliable.", "The lowest plasmon is taken as the first energy at which ε₁ rises through zero with an ε₂ under 2, or under 5 if that zero is sharp. The strongest peak of energy loss can lie far higher. Over 8 eV ε₁ often grazes zero, so the plasmon can be many eV wide, and another zero could have counted. Its energy hasn't been tested against measurement."], "structure": {"cell": {"a": 4.409, "c": 10.61}, "sites": [["La", "2a", 0, 0, 0], ["Ti", "2c", 0, 0.5, 0.25], ["Nb", "2d", 0, 0.5, 0.75], ["Ir", "4e", 0, 0, 0.3742]], "relaxed_in": "r²SCAN", "starting_structure": "a calculated one from the Alexandria database"}, "values": {"unscreened_plasma_energy_of_free_electrons_eV": 3.81, "least_unscreened_plasma_energy_over_polarisations_eV": 2.57, "polarisation_of_plasmon_and_onset": "across c", "lowest_plasmon_eV": 12.83, "interband_onset_eV": null, "reflectance_percent": {"450 nm": 42, "550 nm": 53, "633 nm": 54, "650 nm": 54}, "permittivity_at_633_nm": {"ε1": 1.9, "ε2": 25}, "dip_in_reflectance": {"wavelength_nm": 420, "reflectance_percent": 41}, "interband_ε2": {"0.5 eV": 43, "0.75 eV": 33, "1 eV": 25, "1.25 eV": 23, "1.5 eV": 24, "2 eV": 24, "3 eV": 13, "5 eV": 14}, "colour_CIELAB": {"L*": 77, "a*": -2, "b*": 10, "C*": 10}, "sunlight_absorbed_by_an_opaque_piece_percent": 46, "daylight_through_a_10_nm_film_percent": 23, "width_of_hyperbolic_range_eV": 0.0, "absorption_of_a_small_sphere_in_water_um2_per_um3": {"400 to 700 nm": 14, "700 to 1350 nm": 5.4}, "mean_interband_ε2_from_800_to_2500_nm": 28}, "ground_state": {"method": "r²SCAN", "program": "dft", "energy_above_hull_meV_per_atom": 0, "magnetic_order": "none"}, "notes_on_the_results": {"notes": ["The free electrons' plasma energy is 3.81 eV (4.3 across c and 2.6 along c). The plasmon is given for light polarised across c, where the crystal conducts best. That polarisation's ε₁ first rises through zero at 1.38 eV, but with an ε₂ of 17 that is too damped to count as a plasmon. The lowest zero that is sharp, or has little loss, is the plasmon at 12.83 eV.", "Up to 8 eV, the mean ε₂ of the transitions between bands has a local peak of 17 at 4.2 eV. For light polarised across c, the ε₂ of the transitions between bands is already over 1 at 0.3 eV, the lowest energy that is looked at, so no onset is given. A clear window, in which it stays under 1 just above the plasmon, is looked for only where the plasmon lies under 5 eV.", "At 633 nm, by axis, ε is 3.6 + 19i across c and −1.4 + 37i along c. Depending on the polarisation, it reflects 50% across c and 64% along c, a contrast of 14 points.", "The absorption of a small sphere of it in water has no strong, clear peak between 0.5 and 5 eV, but rises to 37 μm² per μm³ by 5 eV. The sphere's plasmon needs ε₁ near −3.5 and a small ε₂.", "From 1.94 eV to 2.76 eV, ε₁ is negative for one polarisation and positive for another, and that is the widest of several such stretches. But to count as hyperbolic it has to be larger in size than ε₂ in both, and no such range is 0.05 eV wide. Within that stretch it comes nearest at 2.53 eV, where ε is 3.3 + 13i across c and −3.7 + 15i along c."]}, "run_times": {"this_property": ["r²SCAN single point with independent-particle optics (5 atoms, 576 k-points, 99 bands, k·p interpolation between the k-points): 75 s on 4 vCPUs (AMD EPYC)."]}}